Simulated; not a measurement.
{"formula": "La4CoZn2", "space_group": "P2_1/m", "property": "magnetic ground state among collinear orders", "method": {"name": "r²SCAN", "program": "dft", "known_error": "On metals of V to Ni other than oxides and halides in our tests, it told rightly whether a magnet has a net moment or is an antiferromagnet in 82 of 96, made strong magnets' net moments 14% too large on average, and gave moments to 13 of 22 that have no magnetic order. Its competing phases and elements may have used any of our builds. Put on one zero, their energies agreed within 0.13 meV per atom in nine of ten, but about one magnetic run in fifty ended in another state."}, "notes": ["r²SCAN puts the magnetic metals Cr, Fe and Co too low in energy beside many of their compounds, so one that has been made can seem unstable, most of all where that element is among its competing phases."], "structure": {"cell": {"a": 7.095, "b": 7.045, "c": 8.454, "beta": 114.8}, "sites": [["La", "2e", 0.1842, 0.25, 0.0979], ["La", "2e", 0.7714, 0.25, 0.6458], ["La", "4f", 0.3468, 0.0182, 0.7227], ["Co", "2e", 0.4026, 0.25, 0.3906], ["Zn", "2e", 0.0446, 0.25, 0.3909], ["Zn", "2e", 0.7189, 0.25, 0.0113]], "relaxed_in": "r²SCAN", "starting_structure": "a calculated one from the Alexandria database"}, "values": {"magnetic_order": "none", "kind_of_order_is_decided_in_this_method": true, "net_moment_μB_per_formula_unit": 0.0}, "ground_state": {"method": "r²SCAN", "program": "dft", "energy_above_hull_meV_per_atom": 67}, "notes_on_the_results": {"notes": ["No lower state came from starting with parallel or opposed spins."]}}